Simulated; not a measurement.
{"reaction": "VMe4 → VMe3 + Me", "what": "Loss of Me from tetramethylvanadium as a radical, in the gas", "ligands": {"Me": "methyl"}, "about": "Each species is calculated as one uncharged molecule in vacuum, in its lowest form found, whatever its form in a real solid, liquid or vapour. Molecules are chosen to fill series, and some have never been made.", "series": ["Loss of Me from MMe4 as a radical, in the gas", "Loss of X from VX4 as a radical, in the gas"], "method": {"program": "The DFT code, in Gaussian basis sets, with all electrons and scalar relativity (X2C).", "structures": "Shapes, conformers and spins were searched with the learned potential OrbMol-v2. The lowest few of each spin were then relaxed in PBE0-D3(BJ), which also gave the harmonic vibrations. That used x2c-TZVPPall on C and H, and the energies' basis on other atoms.", "energies": "Single points on those structures, each with a search for lower electronic states, in x2c-TZVPPall (quadruple zeta from K on) with added diffuse functions, and with no counterpoise correction. Open shells are unrestricted, and so is a singlet where that lowers it. Each species has the spin that is lowest in ωB97M-V, which is the main method. ωB97M(2) is a double hybrid. Its second-order term can fail badly for a partly filled d shell, above all in the first row.", "CCSD(T)": "On restricted Hartree–Fock orbitals, in x2c-TZVPPall, plus MP2's change on going to x2c-QZVPPall with added diffuse functions. Hf to Hg instead have cc-pwCVTZ-PP and cc-pwCVQZ-PP, with core potentials. The valence is correlated, with any shells just under it, and the rest is frozen. It isn't extrapolated to a complete basis.", "thermal_terms": "An ideal gas at 1 bar, of rigid rotors with PBE0-D3(BJ)'s unscaled harmonic vibrations. The entropy of modes under about 100 cm⁻¹ is damped by Grimme's formula. Only one conformer counts, so entropies and free energies of floppy molecules are rough. All the methods share these terms, and the spin–orbit shift.", "charges_and_bond_orders": "Intrinsic charges and spin populations come from the DFT code's own form of intrinsic atomic orbitals, and bond orders are Wiberg–Mayer indices in similar orbitals.", "spin_orbit_coupling": "Only degenerate radicals' first-order lowering is counted, from their PBE0 orbitals, or for a free atom from the DFT code's built-in PBE atom."}, "check_against_measurements": "On 30 measured transition metals' bond enthalpies (nearly all to F, Cl or methyl, and none of them to Zr or Hf), ωB97M-V is off by a mean of 18 kJ/mol (4.8%), and passes the marks that were set beforehand. Its changes between like molecules are 23% off, and 47 of the 49 clear ones have the right sign. The other methods' mean errors are PBE0-D3(BJ) 3.7%, r²SCAN-D4 6.2%, ωB97M(2) 5.3%, CCSD(T) 3.8% on 25. CCSD(T)'s leaves out 1 case with a free Cu atom or opposed spins, withheld by a rule made after this check showed that such values can be far off.", "check_of_the_search": "Of 139 random reactions that were searched again, with 2.5 times the effort and other random starts, 0 of 263 species and 2 of 32 saddles came out over 4 kJ/mol lower. The largest fall in a barrier was 41 kJ/mol (13%). The reaction enthalpies moved by a mean of 0.1 kJ/mol (0.04%). That leaves out 1 whose repeat hadn't ended.", "doubts": ["Some of these results are doubtful; see the notes after them."], "products_less_reactants": {"enthalpy_at_298_K_kJ_per_mol": {"ωB97M-V": 211.1, "PBE0-D3(BJ)": 212.8, "r²SCAN-D4": 226.9, "ωB97M(2)": 232.3, "CCSD(T)": 233.6}, "agreement": "The 5 values agree on its sign. They span 22 kJ/mol, or 11% of ωB97M-V's.", "its_parts_kJ_per_mol": {"ωB97M-V electronic energy": 221.9, "spin–orbit shift": 0.0, "PBE0-D3(BJ) zero-point energy": -15.2, "heating to 298 K": 4.5}, "PBE0-D3(BJ)_entropy_at_298_K_J_per_mol_K": 156, "ωB97M-V_Gibbs_energy_at_1_bar_kJ_per_mol": {"298 K": 165, "500 K": 134, "700 K": 104}, "D3(BJ)_dispersion's_part_of_PBE0's_value_kJ_per_mol": 10.1}, "the_broken_bond_in_PBE0-D3(BJ)": {"ligand": "Me", "distances_Å": {"V–C": 2.007}, "bond_order": 0.9, "relaxed_force_constant_N_per_m": 205, "ligand's_intrinsic_charge_e": -0.34, "ligand's_Bader_charge_e": -0.43, "electronic_energy_to_part_the_unrelaxed_fragments_kJ_per_mol": 271, "their_relaxation_afterwards_kJ_per_mol": {"the rest": -15, "the ligand": -32}}, "ceilings_on_the_rate": {"method": "A rough ceiling, as no path was searched: the equilibrium constant, times the rate at which the two products would rejoin if every collision of hard spheres 5 Å across did so, and at most kT/h. A barrier to rejoining, a change of spin or the need to line up makes the real rate lower, perhaps by powers of ten. It's the forward rate alone, in the high-pressure limit, so a small molecule at a reactor's pressure can be far slower, and a surface far faster. The rates aren't checked against measurements, and an error of 10 kJ/mol changes one 8-fold at 300 °C. The methods share their entropies, whose error can be tenfold too, and isn't in the spread.", "200 °C": {"log10_of_the_rate_per_s": {"ωB97M-V": -5.2, "PBE0-D3(BJ)": -5.4, "r²SCAN-D4": -6.9, "ωB97M(2)": -7.5, "CCSD(T)": -7.7}, "spread_across_methods_in_powers_of_ten": 2.5, "in_ωB97M-V": {"set_by": "the products' parting", "ΔH_kJ_per_mol": 211, "log10_of_the_prefactor_of_exp(−ΔH/RT)_per_s": 18.1}}, "300 °C": {"log10_of_the_rate_per_s": {"ωB97M-V": -1.2, "PBE0-D3(BJ)": -1.3, "r²SCAN-D4": -2.6, "ωB97M(2)": -3.1, "CCSD(T)": -3.2}, "spread_across_methods_in_powers_of_ten": 2.0, "in_ωB97M-V": {"set_by": "the products' parting", "ΔH_kJ_per_mol": 210, "log10_of_the_prefactor_of_exp(−ΔH/RT)_per_s": 17.9}}, "400 °C": {"log10_of_the_rate_per_s": {"ωB97M-V": 1.6, "PBE0-D3(BJ)": 1.5, "r²SCAN-D4": 0.4, "ωB97M(2)": 0.0, "CCSD(T)": -0.1}, "spread_across_methods_in_powers_of_ten": 1.7, "in_ωB97M-V": {"set_by": "the products' parting", "ΔH_kJ_per_mol": 209, "log10_of_the_prefactor_of_exp(−ΔH/RT)_per_s": 17.8}}}, "species": [{"species": "VMe4", "name": "tetramethylvanadium", "formula": "C4H12V", "spin": "doublet", "⟨S²⟩_in_ωB97M-V": 0.766, "starts_relaxed": {"by the learned potential": 16, "by DFT, until clearly higher": 1}, "in_PBE0-D3(BJ)": {"bonds_to_the_centre": [{"ligand": "Me", "count": 4, "distances_Å": {"V–C": 2.007}, "bond_order": 0.9, "relaxed_force_constant_N_per_m": 205, "ligand's_intrinsic_charge_e": -0.34}], "angles_degrees": {"C–V–C": [106, 111]}, "centre's_charge_e": {"intrinsic": 1.34, "Bader": 1.74}, "centre's_intrinsic_spin_population": 1.16, "dipole_moment_D": 0.0, "highest_filled_level_eV": -6.35, "orbital_gap_eV": 4.24, "zero_point_energy_kJ_per_mol": 359.5, "entropy_at_298_K_J_per_mol_K": 414, "strongest_harmonic_infrared_bands_[cm⁻¹,km/mol]": [[604, 198], [634, 85], [1421, 34], [3098, 31], [3124, 27]], "atoms_Å": "V 0.000 0.000 0.000; C 0.180 1.352 -1.472; H 0.313 0.892 -2.455; H 1.094 1.905 -1.217; H -0.656 2.057 -1.508; C -0.131 0.892 1.793; H -1.018 1.533 1.706; H -0.290 0.182 2.609; H 0.735 1.520 2.016; C -1.661 -1.047 -0.411; H -1.730 -1.774 0.410; H -1.593 -1.593 -1.356; H -2.563 -0.430 -0.408; C 1.610 -1.195 0.094; H 1.513 -1.982 0.847; H 2.539 -0.643 0.257; H 1.649 -1.663 -0.900"}}, {"species": "VMe3", "name": "trimethylvanadium", "formula": "C3H9V", "spin": "triplet", "⟨S²⟩_in_ωB97M-V": 2.033, "spins_tried": ["singlet", "triplet"], "electronic_energies_of_other_low_spins_over_this_one_kJ_per_mol": {"broken-symmetry singlet (a mixture of spins, with ⟨S²⟩ = 0.92 in ωB97M-V)": {"ωB97M-V": 40.1, "PBE0-D3(BJ)": 39.9, "r²SCAN-D4": 34.4, "ωB97M(2)": 36.5}}, "starts_relaxed": {"by the learned potential": 22, "by DFT, until clearly higher": 2}, "in_PBE0-D3(BJ)": {"bonds_to_the_centre": [{"ligand": "Me", "count": 3, "distances_Å": {"V–C": 2.037}, "bond_order": 0.86, "relaxed_force_constant_N_per_m": 186, "ligand's_intrinsic_charge_e": -0.41}], "angles_degrees": {"C–V–C": [116, 121, 122]}, "centre's_charge_e": {"intrinsic": 1.24, "Bader": 1.52}, "centre's_intrinsic_spin_population": 2.23, "dipole_moment_D": 0.42, "highest_filled_level_eV": -6.34, "orbital_gap_eV": 4.37, "zero_point_energy_kJ_per_mol": 266.1, "entropy_at_298_K_J_per_mol_K": 375, "strongest_harmonic_infrared_bands_[cm⁻¹,km/mol]": [[522, 37], [595, 101], [606, 94], [3085, 36], [3100, 21]], "atoms_Å": "V 0.000 0.000 0.000; C -1.822 -0.775 0.482; H -1.729 -1.438 1.351; H -2.264 -1.345 -0.341; H -2.509 0.036 0.748; C 0.478 1.942 0.412; H -0.126 2.374 1.215; H 0.266 2.507 -0.510; H 1.537 2.080 0.651; C 1.414 -1.339 -0.597; H 1.646 -2.026 0.227; H 1.092 -1.932 -1.460; H 2.336 -0.811 -0.867"}}, {"species": "Me", "name": "methyl radical", "formula": "CH3", "smiles": "[CH3]", "spin": "doublet", "⟨S²⟩_in_ωB97M-V": 0.753}], "notes_on_the_results": {"doubts": ["CCSD(T) is unsure for VMe3, whose T1 diagnostic is 0.116."]}, "run_times": ["search over shapes, conformers and spins, with the learned potential OrbMol-v2, 3 runs (4 to 17 atoms): 14 to 47 s each on 4 vCPUs (AMD EPYC).", "PBE0-D3(BJ) relaxations and vibrations, in the DFT code (17 atoms): 223 s on 8 vCPUs (AMD EPYC).", "single points in four functionals, with PBE0's charges and bond orders, in the DFT code (17 atoms): 274 s on 8 vCPUs (AMD EPYC).", "PBE0-D3(BJ) relaxations and vibrations, in the DFT code, 2 runs (4 to 13 atoms): 14 to 619 s each on 4 vCPUs (AMD EPYC, Intel Xeon).", "single points in four functionals, with PBE0's charges and bond orders, in the DFT code, 3 runs (4 to 13 atoms): 15 to 376 s each on 4 vCPUs (AMD EPYC).", "CCSD(T) in a triple-zeta basis, and MP2 in a quadruple-zeta one, in the DFT code, 2 runs (13 to 17 atoms): 713 to 1,471 s each on 16 vCPUs (AMD EPYC).", "CCSD(T) in a triple-zeta basis, and MP2 in a quadruple-zeta one, in the DFT code (4 atoms): 4 s on 4 vCPUs (AMD EPYC).", "PBE0-D3(BJ) single points of the two unrelaxed fragments, in the DFT code (13 atoms): 28 s on 4 vCPUs (AMD EPYC)."]}